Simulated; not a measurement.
{"fragment": "Mo(NH)Cl2", "formula": "MoHNCl2", "face": "β-Mo₂N(001)", "about": "Part of a network of reactions for the thermal atomic layer deposition of Mo2N on itself. The slab was cut from the crystal at rev-vdW-DF2's lattice (a = 4.244, c = 7.987 Å), and is 10.3 Å thick, with its lowest 67% of atoms held and Mo and N outermost. In rev-vdW-DF2 it had the lowest surface energy of 12 endings with the film's own formula, of 8 low-index faces that aren't polar, each in its smallest cell. In rev-vdW-DF2's tests of this slab with Cl, CO and an adatom, a finer k-mesh than the energies' moved an energy of adsorption by up to 0.03 eV (1.3%), a wider cell (where the site was the same) by 0.01 eV (0.4%), and more held layers by 0.01 eV (0.6%), where the percentages are of those energies' mean size. In rev-vdW-DF2 3.5% of the bulk crystal's phonon modes are imaginary, down to 125i cm⁻¹, so it may distort, though this slab didn't. By that functional's static energies this ending would take up more N wherever the film is stable, so a lone fragment here binds to a face that would probably be partly covered. Vibrations are taken on a rigid slab, so by the reduced mass the stretch of a bond to one of its N, other than H's, can be a quarter or more too low. The film is taken to be this form of the crystal, though it may grow in another, or be amorphous.", "method": "Plane-wave PAW DFT. rev-vdW-DF2 made the structures and vibrations, from starts that learned potentials proposed, and r²SCAN+rVV10, optB88-vdW and RPBE are single points on those structures. optB88-vdW is close kin to rev-vdW-DF2, so their agreement shows little, and RPBE has no dispersion, so it binds large fragments too weakly. A star marks what is adsorbed. Each fragment is alone in its cell on a clean face, where a film that grows is crowded and rough. Energies are electronic, with no zero-point energy unless they say so. The slab is Mo72N36, with its lowest 72 atoms held, in a cell of 1.08 nm² by 25 Å, with a dipole correction. Its k-mesh is 2×2 shifted for structures and 3×3 shifted for energies, which are extrapolated from a Gaussian smearing of 0.2 eV. Each energy had a search for lower electronic states. rev-vdW-DF2's also tested for a magnet, and the other methods have spin only where it found one. Free molecules and solids were relaxed in rev-vdW-DF2 too, in cells and meshes of their own, and each method has one cutoff for them and the slab. Atoms count as bonded within 1.22 times the sum of their covalent radii plus 0.1 Å, and hollows of different stacking aren't told apart. Wavenumbers are with the slab held still, so by the reduced mass the stretch of a bond to one of its atoms is too low, by up to about half where that atom is much the lighter.", "search": "The learned potential PET-MAD relaxed 112 starts, which were made by docking it at random sites. It then tried 64 changes to the lowest. Another learned potential relaxed 144 more starts. DFT relaxed 5 of the proposed structures.", "known_errors": ["Against 9 binding energies of H, O and small molecules on Ru, Rh and Ir, derived from measurements, the mean absolute error was 0.33 eV (29% of the mean size) in rev-vdW-DF2, 0.49 (43%) in r²SCAN+rVV10, 0.33 (29%) in optB88-vdW and 0.29 (25%) in RPBE. In rev-vdW-DF2, all of them were too strong. RPBE's error is mostly that of NH₃ and two alkanes, which it binds too weakly or not at all. In rev-vdW-DF2, 7 differences between them of over 0.2 eV (0.61 on average) were 25% off, and 100% had the right sign. So rev-vdW-DF2 missed our pass mark (0.2 eV and 25%, with differences under 50% off and 85% right in sign). Trends between faces are barely tested. No measured case had a halogen, a precursor or a large ligand, or was on Mo or a compound.", "In all 26 whole reactions that were checked against tabulated enthalpies (of metal halides, carbonyls and RuO₄), all four methods put the way from the gaseous precursor to the film too far uphill, by a mean 1.6 to 1.9 eV a molecule (47% to 57% of the mean size). Their spread doesn't show this error, and how it's shared among the steps is unknown.", "A random 75 early fragments were searched again, about three times as hard and from another seed. In rev-vdW-DF2 that found a state over 0.1 eV lower (3% of a mean formation energy) in 6 of them, by at most 0.8 eV. The larger ones among them had had about 50 to 65 starts on PET-MAD, where later ones have 112."], "first_starts_that_became_something_else_on_PET-MAD": {"Mo(NH)Cl* + Cl*": 26, "MoHNCl2*": 1}, "formation_energy_eV": {"reaction": "Mo(solid) + 2 HCl(g) + NH3(g) → Mo(NH)Cl2* + 2 H2(g)", "rev-vdW-DF2": -3.33, "r²SCAN+rVV10": -3.61, "optB88-vdW": -3.55, "RPBE": -1.96, "range": "1.65 eV, 53% of their mean size (0.28 eV without RPBE)", "signs": "agree"}, "in_rev-vdW-DF2": {"bonded": "Mo to 4 Mo; Cl to 1 Mo (×2); N to 1 Mo", "bonds_to_the_slab_Å": {"Mo1–Mo(s)": [2.66, 2.72, 2.76, 2.91], "Cl2–Mo(s)": [2.48], "Cl3–Mo(s)": [2.5], "N4–Mo(s)": [2.03]}, "own_bonds_Å": {"Mo1–Cl2": 2.69, "Mo1–Cl3": 2.43, "Mo1–N4": 1.86, "N4–H5": 1.02}, "bader_charge_e": -1.03, "bader_charges_e": {"Mo1": 0.91, "Cl2": -0.61, "Cl3": -0.58, "N4": -1.14, "H5": 0.39}, "work_function_eV": {"clean": 4.15, "with_it": 4.29}, "d_band_centre_of_the_bonded_atoms_when_clean_eV": -0.3, "largest_move_of_a_slab_atom_Å": 0.16, "wavenumbers_cm-1": "68 87 98 112 137 179 196 219 237 298 430 460 660 738 3397", "poses_and_their_eV_above_it_on_the_structures_mesh": [["Mo to 4 Mo; Cl to 1 Mo (×2); N to 1 Mo", 0.0], ["Mo to 4 Mo and 1 N; Cl to 1 Mo (×2); N to 2 Mo", 0.08], ["Mo to 4 Mo; Cl to 1 Mo (×2); N to 1 Mo", 0.13], ["Mo to 4 Mo; Cl to 1 Mo (×2); N to 1 Mo", 0.29], ["Mo to 4 Mo; Cl to 1 Mo (×2); N to 2 Mo", 0.52]], "structure_Å": "Mo1 0.00 0.00 1.59; Cl2 -1.70 1.98 2.23; Cl3 1.73 1.59 2.21; N4 -1.29 -1.33 1.76; H5 -1.83 -1.77 2.51; Mo(s) 1.57 1.57 -0.28; Mo(s) -1.45 -1.44 -0.27; Mo(s) -1.38 1.52 -0.19; Mo(s) 1.48 -1.33 -0.17"}, "run_times": ["a search for a fragment's poses with the learned potential PET-MAD (113 atoms): 770 s on 16 vCPUs (AMD EPYC).", "relaxations with a learned potential, and not DFT (113 atoms): 19 s on one shared H100.", "rev-vdW-DF2 relaxation of a slab, 6 runs (108 to 113 atoms): 56 to 1,024 s each on 16 vCPUs (AMD EPYC, Intel Xeon).", "rev-vdW-DF2 single point on a slab, with a search for lower electronic states, 4 runs (108 to 113 atoms): 35 to 785 s each on 16 vCPUs (AMD EPYC, Intel Xeon).", "r²SCAN+rVV10 single point on a slab, with a search for lower electronic states, 2 runs (108 to 113 atoms): 332 to 653 s each on 16 vCPUs (Intel Xeon).", "optB88-vdW single point on a slab, with a search for lower electronic states, 2 runs (108 to 113 atoms): 77 to 247 s each on 16 vCPUs (AMD EPYC, Intel Xeon).", "RPBE single point on a slab, with a search for lower electronic states, 2 runs (108 to 113 atoms): 91 to 180 s each on 16 vCPUs (AMD EPYC, Intel Xeon).", "rev-vdW-DF2 force constants of an adsorbate by finite differences in the DFT code (113 atoms): 1,105 s on 16 vCPUs (Intel Xeon)."]}